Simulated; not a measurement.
{"formula": "Ca2Au7Sn2", "space_group": "C2/m", "property": "Bader charges", "method": {"name": "r²SCAN, with Bader's analysis of the density", "program": "our DFT code", "known_error": "In our tests on over 100 crystals, our DFT code's and VASP's mean charges of an element differed by 0.01 e in the median, and by about 0.3 e at most, in perchlorates, where our DFT code's match a calculation with all the electrons."}, "notes": ["Sites are numbered by element in the order of the structure's list, and are given only where an element's atoms differ by 0.05 e or more.", "A Bader charge is not an oxidation state: in a salt it's usually smaller, and in an alloy it also counts how the atoms share the space.", "Our own script averages the atoms' charges, and gives any maximum of the density on a bond between two like atoms of a non-metal or metalloid to those atoms.", "Electrons between the atoms, as in an electride, count as an atom's unless the density has a maximum there.", "The values leave out spin–orbit coupling."], "values": {"mean_charges_e": {"Ca": 1.46, "Au": -0.56, "Sn": 0.5}, "charges_of_unlike_sites_e": {"Au1": -0.44, "Au2": -0.57, "Au3": -0.59}, "mean_basin_volumes_Å3": {"Ca": 13.6, "Au": 23.2, "Sn": 23.3}}, "structure": {"cell": {"a": 10.31, "b": 9.492, "c": 5.467, "beta": 117.95}, "sites": [["Ca", "4g", 0, 0.2095, 0], ["Au", "2c", 0, 0, 0.5], ["Au", "4i", 0.2524, 0, 0.0276], ["Au", "8j", 0.1646, 0.2452, 0.6579], ["Sn", "4i", 0.3441, 0, 0.5973]], "relaxed_in": "r²SCAN", "starting_structure": "a calculated one from the Alexandria database"}, "ground_state": {"method": "r²SCAN", "program": "our DFT code", "energy_above_hull_meV_per_atom": 44, "magnetic_order": "none"}, "run_times": {"this_property": ["Our DFT code, r²SCAN single point with Bader charges (11 atoms, 441 k-points): 18 s on 16 vCPUs (AMD EPYC)."]}}